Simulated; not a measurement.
{"formula": "La5MgAl3", "space_group": "P6_3/mcm", "property": "optical response and colour of a metal", "method": {"name": "r²SCAN", "program": "dft", "known_error": "In our tests on 21 metals, its reflectance near 633 nm missed the measured one by 4 percentage points in the median, but by 19 to 28 in copper, TiN and AuAl₂, and in an earlier test by 38 in VN."}, "notes": ["The spectrum is that of independent particles, without local fields or spin–orbit coupling. The free electrons' damping isn't calculated, but taken as 0.1 eV. The transitions between bands are smeared by 0.1 eV, and their lifetimes, which would smooth peaks and dips, are left out.", "A reflectance is a flat surface's at normal incidence, and the colour is that of its mirror reflection in daylight. They and ε are means over polarisations. The film is free-standing and has that mean ε, and the sunlight is AM1.5G. The sphere is far smaller than the wavelength, and a value for a range is a mean over photon energy.", "r²SCAN misplaces the f levels of La, so the transitions from or to them are unreliable.", "The lowest plasmon is taken as the first energy at which ε₁ rises through zero with an ε₂ under 2, or under 5 if that zero is sharp. The strongest peak of energy loss can lie far higher. Over 8 eV ε₁ often grazes zero, so the plasmon can be many eV wide, and another zero could have counted. Its energy hasn't been tested against measurement."], "values": {"unscreened_plasma_energy_of_free_electrons_eV": 2.19, "least_unscreened_plasma_energy_over_polarisations_eV": 2.01, "polarisation_of_plasmon_and_onset": "along c", "lowest_plasmon_eV": 12.0, "interband_onset_eV": null, "reflectance_percent": {"450 nm": 63, "550 nm": 62, "633 nm": 61, "650 nm": 61}, "permittivity_at_633_nm": {"ε1": -5.9, "ε2": 22}, "interband_ε2": {"0.5 eV": 61, "0.75 eV": 51, "1 eV": 41, "1.25 eV": 37, "1.5 eV": 29, "2 eV": 21, "3 eV": 8.0, "5 eV": 6.5}, "plasmonic_quality_−ε1/ε2_at_633_nm": 0.27, "colour_CIELAB": {"L*": 83, "a*": -1, "b*": 0, "C*": 1}, "sunlight_absorbed_by_an_opaque_piece_percent": 38, "daylight_through_a_10_nm_film_percent": 21, "width_of_hyperbolic_range_eV": 0.0, "absorption_of_a_small_sphere_in_water_um2_per_um3": {"400 to 700 nm": 19, "700 to 1350 nm": 4.5}, "mean_interband_ε2_from_800_to_2500_nm": 42}, "structure": {"cell": {"a": 9.504, "c": 6.821}, "sites": [["Mg", "2b", 0, 0, 0], ["La", "4d", "1/3", "2/3", 0], ["La", "6g", 0.3162, 0, 0.25], ["Al", "6g", 0.6567, 0, 0.25]], "relaxed_in": "r²SCAN", "starting_structure": "a guess, made by putting other elements into a known structure and scaling its cell"}, "ground_state": {"method": "r²SCAN", "program": "dft", "energy_above_hull_meV_per_atom": 80, "magnetic_order": "none"}, "notes_on_the_results": {"notes": ["The free electrons' plasma energy is 2.19 eV (2.0 across c and 2.5 along c). The plasmon is given for light polarised along c, where the crystal conducts best. That polarisation's ε₁ first rises through zero at 0.87 eV, but with an ε₂ of 35 that is too damped to count as a plasmon. The lowest zero that is sharp, or has little loss, is the plasmon at 12.00 eV.", "For light polarised along c, the ε₂ of the transitions between bands is already over 1 at 0.3 eV, the lowest energy that is looked at, so no onset is given. A clear window, in which it stays under 1 just above the plasmon, is looked for only where the plasmon lies under 5 eV.", "At 633 nm, depending on the polarisation, it reflects 59% across c and 63% along c, a contrast of 4 points.", "The absorption of a small sphere of it in water has no strong, clear peak between 0.5 and 5 eV, but rises to 78 μm² per μm³ by 5 eV. The sphere's plasmon needs ε₁ near −3.5 and a small ε₂.", "From 0.38 eV to 0.87 eV, ε₁ is negative for one polarisation and positive for another, and that is the widest of several such stretches. But to count as hyperbolic it has to be larger in size than ε₂ in both, and no such range is 0.05 eV wide. Within that stretch it comes nearest at 0.55 eV, where ε is 9.3 + 61i across c and −8.6 + 55i along c."]}, "run_times": {"this_property": ["r²SCAN single point with independent-particle optics (18 atoms, 175 k-points, 340 bands, k·p interpolation between the k-points): 4.1 min on 4 vCPUs (AMD EPYC)."]}}